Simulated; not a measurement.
{"step": "Nb(CH3)3Cl2* → Nb(CH2)(CH3)2Cl2* + H*", "face": "NbSi₂(10-12)", "about": "Part of a network of reactions for the thermal atomic layer deposition of NbSi2 on itself. The slab was cut from the crystal at rev-vdW-DF2's lattice (a = 4.810, c = 6.607 Å), and is 7.6 Å thick, with its lowest 52% of atoms held and Si outermost. In rev-vdW-DF2 it had the lowest surface energy, by only 1 to 3%, of 24 endings of 6 low-index faces that aren't polar, each in its smallest cell, at chemical potentials midway between those of the film's equilibria with its two neighbouring solids. In rev-vdW-DF2's tests of this slab with Cl, CO and an adatom, a finer k-mesh than the energies' moved an energy of adsorption by up to 0.006 eV (0.5%), a wider cell (where the site was the same) by 0.01 eV (1.0%), and more held layers by 0.03 eV (2.5%), where the percentages are of those energies' mean size.", "method": "Plane-wave PAW DFT in our DFT code. rev-vdW-DF2 made the structures and vibrations, from starts that learned potentials proposed, and r²SCAN+rVV10, optB88-vdW and RPBE are single points on those structures. optB88-vdW is close kin to rev-vdW-DF2, so their agreement shows little, and RPBE has no dispersion, so it binds large fragments too weakly. A star marks what is adsorbed. Each fragment is alone in its cell on a clean face, where a film that grows is crowded and rough. Energies are electronic, with no zero-point energy unless they say so. The slab is Nb27Si60, with its lowest 45 atoms held, in a cell of 1.53 nm² by 25 Å, with a dipole correction. Its k-mesh is 2×2 shifted for structures and 3×3 shifted for energies, which are extrapolated from a Gaussian smearing of 0.2 eV. Each energy had a search for lower electronic states. rev-vdW-DF2's also tested for a magnet, and the other methods have spin only where it found one. Wavenumbers are with the slab held still, so by the reduced mass the stretch of a bond to one of its atoms is too low, by up to about half where that atom is much the lighter. Reactants and products are each at their lowest found, and apart, from runs that aren't among those timed here. For a metal complex that any cycle doses, a whole silane, H2, O2, O3 and N2O, that is only among the forms in which it lands from the gas. Free molecules and solids were relaxed in rev-vdW-DF2 too, in cells and meshes of their own, and each method has one cutoff for them and the slab. Atoms count as bonded within 1.22 times the sum of their covalent radii plus 0.1 Å, and hollows of different stacking aren't told apart.", "search": "The learned potential PET-MAD began 18 scans and 40 guesses with the bonds half made, and refined the lowest, which it also tried at 24 other places. Another learned potential climbed from 32 copies of the lowest tops. DFT tried 1 of the lowest paths, and a lower one may exist. Moves between sites and conformers are taken to be faster than the step. One calculator jumped between all these structures, which is the likely cause of any warning on its trajectory's energy.", "known_errors": ["Against 15 barriers of small molecules on Ru, Rh, Ir and NiAl, derived from measurements (three are those of functionals that match molecular beams, one of them RPBE), the mean absolute error was 0.41 eV (46% of the mean size) in rev-vdW-DF2, 0.50 (55%) in r²SCAN+rVV10, 0.35 (39%) in optB88-vdW and 0.16 (18%) in RPBE. On average rev-vdW-DF2 put the 7 from the gas 0.56 eV (77%) too low, the 5 splittings on the surface 0.29 eV (31%) too low and the 3 recombinations 0.28 eV (22%) too high. In rev-vdW-DF2, 29 differences between them of over 0.2 eV (0.87 on average) were 58% off, and 86% had the right sign. So rev-vdW-DF2 missed our pass mark (0.2 eV and 25%, with differences under 50% off and 85% right in sign). RPBE met it. Trends between faces are barely tested. No measured case had a halogen, a precursor or a large ligand, or was on Mo or a silicide.", "In all 26 whole reactions that were checked against tabulated enthalpies (of metal halides, carbonyls and RuO₄), all four methods put the way from the gaseous precursor to the film too far uphill, by a mean 1.6 to 1.9 eV a molecule (47% to 57% of the mean size). Their spread doesn't show this error, and how it's shared among the steps is unknown.", "A random 162 steps were searched again on PET-MAD alone, about three times as hard and from another seed. In rev-vdW-DF2 its top was over 0.1 eV lower (about 14% of a typical barrier) in 24, and that much higher in 11. Only 10 of the lower ones were converged saddles that lead to the products, and those were at most 0.5 eV lower.", "As a test of the program alone, VASP made r²SCAN+rVV10 single points on the same structures for 1099 steps of smaller fragments without spin. Its barriers differed from our DFT code's by a mean 0.004 eV (0.6% of their mean size), and by at most 0.03."], "outcome": "The top is a saddle that was converged on DFT's forces, with a negative curvature along its mode. DFT relaxations from its two sides gave the structures before and after it. Those could stop at 0.05 eV/Å, so either may be a shelf and no true minimum.", "top_above_the_reactants_eV": {"rev-vdW-DF2": 0.49, "r²SCAN+rVV10": 0.53, "optB88-vdW": 0.5, "RPBE": 0.51, "range": "0.04 eV, 8% of their mean size (0.04 eV without RPBE)"}, "top_above_the_free_molecule_eV": {"rev-vdW-DF2": -1.23, "r²SCAN+rVV10": -1.15, "optB88-vdW": -1.07, "RPBE": 0.92, "range": "2.15 eV, 197% of their mean size (0.16 eV without RPBE)", "signs": "differ, but only by RPBE's"}, "reaction_energy_eV": {"rev-vdW-DF2": -0.79, "r²SCAN+rVV10": -0.95, "optB88-vdW": -0.72, "RPBE": -1.09, "range": "0.37 eV, 42% of their mean size (0.23 eV without RPBE)", "signs": "agree"}, "rates": {"about": "By transition-state theory, at kT/h over the highest in free energy of the top and the two sides, with no tunnelling, diffusion or count of equivalent paths. Where two fragments meet, a constant is per site, and is to be multiplied by both coverages. The adsorbate's atoms vibrate harmonically on a rigid slab, with imaginary modes and those under 50 cm⁻¹ raised to that, which understates the entropy of what is loosely bound.", "°C": [200, 300, 400], "forward": {"rev-vdW-DF2_zero_point_change_to_the_top_eV": -0.14, "rev-vdW-DF2_prefactor_over_the_top_at_300_°C_per_s": "5.9e+12", "log10_rate_constant_per_s": {"rev-vdW-DF2": [9.0, 9.7, 10.2], "r²SCAN+rVV10": [8.6, 9.3, 9.9], "optB88-vdW": [8.9, 9.6, 10.1], "RPBE": [8.7, 9.5, 10.0], "range": [0.4, 0.4, 0.3], "range_without_RPBE": [0.4, 0.4, 0.3]}}, "backward": {"rev-vdW-DF2_zero_point_change_to_the_top_eV": 0.01, "rev-vdW-DF2_prefactor_over_the_top_at_300_°C_per_s": "1.5e+12", "log10_rate_constant_per_s": {"rev-vdW-DF2": [-1.6, 0.8, 2.5], "r²SCAN+rVV10": [-3.6, -0.8, 1.1], "optB88-vdW": [-0.9, 1.4, 3.0], "RPBE": [-4.9, -1.9, 0.2], "range": [4.0, 3.3, 2.8], "range_without_RPBE": [2.7, 2.2, 1.9]}}, "from_the_gas": {"about": "Of an ideal gas that is trapped at every collision, and then either leaves or takes this step, on 15 sites a nm².", "collisions_per_site_and_s_at_10_Pa": [5600.0, 5100.0, 4700.0], "log10_chance_per_collision": {"rev-vdW-DF2": [0.0, 0.0, 0.0], "r²SCAN+rVV10": [0.0, 0.0, -0.1], "optB88-vdW": [0.0, 0.0, -0.4], "RPBE": [-18.0, -16.3, -15.0], "range": [18.0, 16.3, 15.0], "range_without_RPBE": [0.0, 0.0, 0.4]}}}, "in_rev-vdW-DF2": {"apart": {"Nb(CH3)3Cl2*": "Nb to 3 Nb and 3 Si; C to 1 Si; C to 1 Nb; H to 1 Nb; Cl to 1 Nb (×2)", "Nb(CH2)(CH3)2Cl2*": "Nb to 2 Nb and 4 Si; C to 1 Nb and 1 Si; H to 1 Nb; C to 1 Si; Cl to 1 Nb; Cl to 1 Si", "H*": "H to 1 Nb and 1 Si"}, "along_the_path": {"before": {"eV_against_the_top_on_the_structures_mesh": -0.49, "parting_C10–H13_Å": 1.15, "bonded": "Nb to 3 Nb and 3 Si; C to 1 Si; C to 1 Nb; H to 1 Nb; Cl to 1 Nb (×2)"}, "top": {"eV_against_the_top_on_the_structures_mesh": 0.0, "parting_C10–H13_Å": 1.76, "bonded": "Nb to 3 Nb and 3 Si; C to 1 Si; C to 1 Nb; H to 1 Nb and 1 Si; Cl to 1 Nb (×2)"}, "after": {"eV_against_the_top_on_the_structures_mesh": -0.02, "parting_C10–H13_Å": 2.03, "bonded": "Nb to 3 Nb and 3 Si; C to 1 Si; C to 1 Nb; H to 1 Nb and 1 Si; Cl to 1 Nb (×2)"}}, "at_the_top": {"bonds_to_the_slab_Å": {"Nb1–Si(s)": [2.56, 2.56, 3.19], "Nb1–Nb(s)": [3.24, 3.31, 3.48], "C6–Si(s)": [1.95], "C10–Nb(s)": [2.45], "H13–Si(s)": [1.73], "H13–Nb(s)": [1.95], "Cl14–Nb(s)": [2.6], "Cl15–Nb(s)": [2.57]}, "own_bonds_Å": {"Nb1–C2": 2.24, "Nb1–C6": 2.65, "Nb1–H9": 2.24, "Nb1–C10": 2.17, "Nb1–Cl14": 2.62, "Nb1–Cl15": 2.5}, "bader_charge_e": -1.55, "bader_charges_e": {"Nb1": 1.55, "C2": -0.36, "C6": -0.69, "C10": -0.62, "Cl14": -0.61, "Cl15": -0.58}, "work_function_eV": {"clean": 4.98, "with_it": 4.89}, "d_band_centre_of_the_bonded_atoms_when_clean_eV": 0.62, "largest_move_of_a_slab_atom_Å": 0.38, "wavenumbers_cm-1": "458i 94 106 116 119 145 179 182 194 211 231 237 248 269 285 308 343 410 450 471 526 558 612 639 698 714 734 850 954 1151 1244 1301 1329 1347 1390 1391 1399 2820 2921 2934 2959 2998 3010 3031 3033", "structure_Å": "Nb1 0.00 0.00 1.30; C2 -0.12 -0.17 3.53; H3 -1.11 0.00 3.97; H4 0.15 -1.22 3.70; H5 0.62 0.46 4.04; C6 -2.11 1.58 1.56; H7 -2.06 2.67 1.72; H8 -3.14 1.20 1.62; H9 -1.57 1.13 2.42; C10 0.81 2.01 1.45; H11 1.75 2.08 2.02; H12 0.08 2.72 1.85; H13 1.29 3.40 0.49; Cl14 -2.20 -1.39 1.53; Cl15 2.38 -0.46 1.90; Si(s) 0.23 -0.31 -1.87; Nb(s) -2.13 -1.42 -1.07; Nb(s) 1.05 2.16 -0.99; Nb(s) 2.49 -0.71 -0.65; Si(s) -1.51 1.33 -0.29; Si(s) 0.27 -2.18 -0.02; Si(s) 1.96 4.69 -0.46"}}, "notes": ["In RPBE the reactant lies above the free molecule at this structure, so that method's rates here mean little."], "doubts": ["Some of these results are doubtful; see the notes after them."], "notes_on_the_results": {"doubts": ["Nb(CH2)(CH3)2Cl2* is 0.21 eV higher in rev-vdW-DF2 in the lowest pose found with no bond past the usual limit."]}, "run_times": ["a search for a fragment's poses with the learned potential PET-MAD (102 atoms): 1,352 s on 16 vCPUs (AMD EPYC).", "a search for a step's saddles with the learned potential PET-MAD (102 atoms): 705 s on 16 vCPUs (AMD EPYC).", "rev-vdW-DF2 search for a saddle and its ends in our DFT code, with the learned potential PET-MAD choosing the steps (102 atoms): 341 s on 16 vCPUs (AMD EPYC).", "rev-vdW-DF2 relaxation of a slab in our DFT code (87 atoms): 33 s on 16 vCPUs (AMD EPYC).", "rev-vdW-DF2 single point on a slab in our DFT code, with a search for lower electronic states, 3 runs (87 to 102 atoms): 16 to 354 s each on 16 vCPUs (AMD EPYC, Intel Xeon).", "r²SCAN+rVV10 single point on a slab in our DFT code, with a search for lower electronic states, 2 runs (87 to 102 atoms): 89 to 413 s each on 16 vCPUs (AMD EPYC, Intel Xeon).", "optB88-vdW single point on a slab in our DFT code, with a search for lower electronic states, 2 runs (87 to 102 atoms): 48 to 137 s each on 16 vCPUs (AMD EPYC, Intel Xeon).", "RPBE single point on a slab in our DFT code, with a search for lower electronic states, 2 runs (87 to 102 atoms): 24 to 36 s each on 16 vCPUs (AMD EPYC).", "searches for saddles and their ends with a learned potential, and not DFT (102 atoms): 29 s on one shared H100.", "rev-vdW-DF2 force constants of an adsorbate by finite differences in our DFT code, 3 runs (102 atoms): 408 to 987 s each on 16 vCPUs (AMD EPYC, Intel Xeon)."]}